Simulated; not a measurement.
{"formula": "BiScO3", "space_group": "P2_1/c", "property": "spin–orbit splittings at the band edges", "method": {"name": "r²SCAN with spin–orbit coupling", "program": "dft", "known_error": "In our tests on 11 semiconductors with no atom heavier than tellurium, r²SCAN's split-off energies were typically 5% under the measured ones (in Carrier and Wei, arXiv:cond-mat/0403409), while its gaps are usually too narrow, and its spin splittings have had only one test against measurement (Sakano et al., arXiv:1205.3005)."}, "notes": ["The bands, and so the gap, were made self-consistent with spin–orbit coupling, with no atom moved.", "The crystal has an inversion, which with time reversal keeps every level twofold, so no band's spins are split.", "Coordinates of k are in the reciprocal axes of the conventional cell.", "The remaining notes are on the crystal's structure and ground state.", "With spin–orbit coupling a gap in r²SCAN is usually too narrow, so it needn't be nearer the real one than the gap without."], "structure": {"cell": {"a": 6.638, "b": 5.567, "c": 7.676, "beta": 99.14}, "sites": [["Bi", "4e", 0.1436, 0.2184, 0.142], ["Sc", "4e", 0.4257, 0.7434, 0.0707], ["O", "4e", 0.1297, 0.6558, 0.5783], ["O", "4e", 0.2898, 0.0796, 0.4495], ["O", "4e", 0.4953, 0.5939, 0.3317]], "relaxed_in": "r²SCAN", "starting_structure": "a calculated one from the Alexandria database"}, "values": {"r²SCAN_gap_without_the_coupling_eV": 3.17, "r²SCAN_gap_with_the_coupling_eV": 2.96, "valence_top_at": "near k = (0, 0.29, 0)", "conduction_bottom_at": "near k = (0.5, 0.38, 0)", "valence_spin_splitting_meV": 0, "valence_spin_splitting_coefficient_α_eV_Å": 0, "conduction_spin_splitting_meV": 0, "conduction_spin_splitting_coefficient_α_eV_Å": 0}, "ground_state": {"method": "r²SCAN", "program": "dft", "energy_above_hull_meV_per_atom": 57, "magnetic_order": "none"}, "notes_on_the_results": {"notes": ["Without the coupling, neither edge is a threefold level that lies clear of the other bands, so no split-off energy is given.", "The remaining notes are on the crystal's structure and ground state.", "Another structure of this formula, one from the Materials Project in space group C2/c, lies 31 meV per atom below the crystal.", "Without spin–orbit coupling, a wide gap in r²SCAN of an oxide of Bi is typically within about 10% of the measured edge of absorption."]}, "run_times": {"this_property": ["r²SCAN+SOC single point with band energies (20 atoms, 36 k-points, with a search for the band edges over many further k-points): 17 s on 16 vCPUs (AMD EPYC)."]}}